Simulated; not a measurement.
{"formula": "SrLa2Mg9", "space_group": "R-3m", "property": "relaxed structure and formation energy", "method": {"name": "r²SCAN", "program": "dft", "known_error": "On alloys and other crystals with few anions or none in our tests, it missed measured formation enthalpies by 0.05 eV per atom and volumes by 1.5% on average. Its competing phases and elements may have used any of our builds. Put on one zero, their energies agreed within 0.13 meV per atom in nine of ten, but about one magnetic run in fifty ended in another state."}, "notes": ["A learned potential took the relaxation's first steps, and DFT finished it. No distortion of lower symmetry was looked for, except any that an order of spins or orbitals brings, so the crystal may be unstable against one.", "The hull is built from a list of measured and predicted phases of these elements, in the same method. Most of those were relaxed by a learned potential and then loosely by DFT, which in a few left the potential's cell as it was.", "The states at the Fermi level are averaged over about 0.1 eV.", "A label such as Mg1 counts that element's sites, in the structure's order.", "The formation energy is relative to fcc Sr (ferromagnetic in r²SCAN, unlike the real metal; the moments lower that metal by about 8 meV per Sr atom), double hcp La and hcp Mg.", "Our list of phases has no other structure of this formula, so none was compared."], "values": {"formation_energy_eV_per_atom": -0.098, "energy_above_hull_meV_per_atom": 35, "cohesive_energy_eV_per_atom": 2.19, "band_gap_eV": 0.0, "states_at_fermi_level_per_eV_per_atom": 0.79, "unenhanced_sommerfeld_coefficient_mJ_per_K2_per_mol_of_atoms": 1.87, "density_g_per_cm3": 2.87, "volume_Å3_per_atom": 28.2, "magnetic_order": "none", "dimensions_of_bonding": 3, "is_polar": false, "nearest_neighbours_Å": {"Mg–Mg": 3.08, "Sr–Mg": 3.59, "La–Mg": 3.6}, "neighbours": {"Sr": "18 Mg (6 at 3.59 and 12 at 4.01 Å) and 2 La at 4.46 Å", "La": "12 Mg (3 at 3.60, 3 at 3.64 and 6 at 3.65 Å), 3 La at 3.78 Å and 1 Sr at 4.46 Å", "Mg1": "6 Mg at 3.10 Å and 6 La at 3.64 Å [icosahedron]", "Mg2": "9 Mg (3 at 3.09, 3 at 3.12 and 3 at 3.59 Å) and 3 Sr at 3.59 Å", "Mg3": "7 Mg at 3.08 to 3.13 Å, 3 La (1 at 3.60 and 2 at 3.65 Å) and 2 Sr at 4.01 Å [icosahedron]"}, "lowest_mixture_of_other_formulas": [{"formula": "LaMg3", "space_group": "Fm-3m", "share_of_atoms": 0.606, "formation_energy_eV_per_atom": -0.152, "structure_is_from": "the Materials Project"}, {"formula": "SrMg2", "space_group": "P6_3/mmc", "share_of_atoms": 0.25, "formation_energy_eV_per_atom": -0.111, "structure_is_from": "the Materials Project"}, {"formula": "La2Mg17", "space_group": "P6_3/mmc", "share_of_atoms": 0.144, "formation_energy_eV_per_atom": -0.093, "structure_is_from": "the Materials Project"}], "energy_above_that_mixture_meV_per_atom": 35}, "structure": {"cell": {"a": 6.212, "c": 30.381}, "sites": [["Sr", "3a", 0, 0, 0], ["La", "6c", 0, 0, 0.1469], ["Mg", "3b", 0, 0, 0.5], ["Mg", "6c", 0, 0, 0.3342], ["Mg", "18h", 0.1655, 0.8345, 0.2498]], "relaxed_in": "r²SCAN", "before_relaxation": {"source": "a calculated one from the Alexandria database", "space_group": "R-3m", "cell": {"a": 6.208, "c": 30.444}, "sites": [["Sr", "3a", 0, 0, 0], ["La", "6c", 0, 0, 0.1476], ["Mg", "3b", 0, 0, 0.5], ["Mg", "6c", 0, 0, 0.3345], ["Mg", "18h", 0.1653, 0.8347, 0.2493]]}}, "notes_on_the_results": {"notes": ["No lower state came from starting with parallel or opposed spins."]}, "run_times": {"relaxation_and_ground_state": ["The learned potential PET-MAD, first guess at the structure, which DFT may not use (12 atoms): 11 s on 4 vCPUs (Intel Xeon).", "r²SCAN single point, 7 runs (12 atoms): from 10 s (108 k-points, light settings) to 23 s (108 k-points, spin-polarised, light settings) on 4 vCPUs (AMD EPYC), summing to 2.0 min.", "r²SCAN single point, 3 runs (24 atoms, 64 k-points, spin-polarised, light settings): 12 to 22 s each on 16 vCPUs (AMD EPYC), summing to 51 s.", "r²SCAN relaxation, 2 runs (12 atoms, 4 steps): 8 s (108 k-points) and 13 s (256 k-points) on 16 vCPUs (AMD EPYC).", "r²SCAN single point with band energies (12 atoms, 196 k-points, bands at 88 k-points): 13 s on 16 vCPUs (AMD EPYC).", "Together these used 32 vCPU-minutes."]}}